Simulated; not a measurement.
{"step": "Si–H + HF → Si–F + H₂", "site": "a dangling bond on Si, backed by three Si (a centre of the Pb family)", "place": "0.9 Å into the Si₀.₇₅Ge₀.₂₅ from interface 1, strained Si₀.₇₅Ge₀.₂₅(110) under SiO₂", "stack": "SiO₂ on strained Si₀.₇₅Ge₀.₂₅(110)", "series": ["a molecule that takes the H off one passivated site (at H121, a dangling bond on Si, backed by three Si (a centre of the Pb family)) in a stack of SiO₂ on strained Si₀.₇₅Ge₀.₂₅(110), by the molecule", "the step X–H + HF → X–F + H₂ (X is the site's own atom), at the dangling bonds in a stack of SiO₂ on strained Si₀.₇₅Ge₀.₂₅(110)"], "model": "The clean cell has 231 atoms and is 10.9 × 11.5 Å in the plane. It repeats 19 Å of Si₀.₇₅Ge₀.₂₅ and 12 Å of amorphous SiO₂, with no vacuum. In the plane the Si₀.₇₅Ge₀.₂₅ has r²SCAN's lattice constant of Si (a = 5.444 Å). The alloy has its share of Ge in each plane, at random, but its atoms that bond to the film's anions are all Si, and so are those that bear H. Its band edges are those of a 16-atom cell, which in r²SCAN lay within 0.06 eV (about 10% of the gap) of the mean of six random 64-atom ones. The film is one small, fully bonded network of about 2.3 g/cm³, which stands in for the glass. The channel's atoms with one, two and three bonds to O number 10, 1 and 0 at interface 1, and 10, 0 and 0 at interface 2. The cell has the bonds of a model of SiO₂ on Si(110). That is one of 48 networks that were annealed by switching bonds under a model of springs, with six H atoms on chosen sorts of site. The learned potential PET-MAD relaxed the lowest, and r²SCAN chose among eight for a low energy, a clean gap, a small field in the channel and a usual density. The cell was aged until 47 anneals and pushes with PET-MAD proposed nothing that r²SCAN put 0.01 eV lower. r²SCAN then relaxed its atoms and its period. A real interface has many local structures, and this is only one.", "method": "Plane-wave PAW DFT in our DFT code, with waves that fade out about a cutoff of 510 eV and end at 561, the one k-point (¼, ¼, ¼) and 0.01 eV of Gaussian smearing. A model of springs sketched routes for this step, with its possible partners and the sides from which they meet. A learned potential followed those, and proposed 3 routes. The meta-GGA r²SCAN took a single point at each one's top, and relaxed the ends of the lowest 2, with all atoms free in a fixed lattice. It ran a climbing-image nudged elastic band of five inner images on 2 of them, and the one with about the lowest top is given, with a preference for the named bonds and for low ends. The screened hybrid HSE06 then relaxed that route's ends and band again. The values in the double range-separated hybrid HISS are single points on HSE06's structures. The values in r²SCAN+rVV10 and the GGA RPBE are single points on r²SCAN's structures. The periodic images of each stage's fitted dipole are removed by this study's own model of layered dielectrics. Every functional's start, top and end were solved with a search for lower electronic states. This is one step at one site of one model, and another mechanism can be lower. The energies have no vibrations, tunnelling or temperature.", "known_errors": "Against 10 measured activation energies of H₂'s reaction with dangling bonds and of the H's loss, with zero-point terms, HSE06 was 0.35 eV off on average (16% of their size). That missed our marks, but beat predicting no change between like cases. The others' mean misses were: HISS 0.36 eV (17%), r²SCAN 0.39 eV (18%). At the Si and Ge of a channel, its barriers counted from H₂ in the gas were on average 0.33 eV too low (21%), and its energies to free an H atom 0.48 eV too high (18%). Some of the measured barriers count from H₂ dissolved in the oxide, which could move that first error by 0.1 eV (6%) either way. Those are all in Si, SiGe, SiC or SiO₂, and no other material's, passivant's or step's energy was checked. In 162 cases drawn at random, a wider search from another seed found a top over 0.1 eV lower in r²SCAN for 11, by up to 1.05 eV (65% of its barrier). In 124 cases, VASP's r²SCAN barrier on the same structures differed by 0.01 eV on average (0.9%). A site alone was relaxed once from the clean stack's structure, with no search for lower forms. ", "conventions": "The reaction energy is the end's less the start's. Each is this route's own local minimum, with the reactants or the products side by side, and their lowest form can lie well under it. Atoms keep their numbers in the clean stack, but for added ones and the site's own H, which follow those, and z runs across the layers. Each near atom is given in one periodic image, so a bond may cross the cell's edge. An IAO charge is an atom's charge in our DFT code's intrinsic atomic orbitals.", "bonds_in_HSE06": {"broken": ["Si110–H232", "F233–H234"], "formed": ["Si110–F233", "H232–H234"]}, "barrier_eV": {"HSE06": 1.7, "HISS": 1.83, "r²SCAN": 1.62, "r²SCAN+rVV10": 1.63, "RPBE": 1.57}, "reverse_barrier_eV": {"HSE06": 2.26, "HISS": 2.43, "r²SCAN": 2.16, "r²SCAN+rVV10": 2.15, "RPBE": 2.04}, "reaction_energy_eV": {"HSE06": -0.56, "HISS": -0.6, "r²SCAN": -0.54, "r²SCAN+rVV10": -0.52, "RPBE": -0.47}, "eV over the neutral passivated site alone and HF in the gas": {"start": {"HSE06": -0.09, "HISS": -0.12, "r²SCAN": -0.29, "r²SCAN+rVV10": -0.46, "RPBE": 0.18}, "top": {"HSE06": 1.61, "HISS": 1.71, "r²SCAN": 1.33, "r²SCAN+rVV10": 1.17, "RPBE": 1.75}, "end": {"HSE06": -0.65, "HISS": -0.72, "r²SCAN": -0.83, "r²SCAN+rVV10": -0.98, "RPBE": -0.29}}, "eV over the neutral passivated site alone and H₂ in the gas": {"start": {"HSE06": 0.68, "HISS": 0.68, "r²SCAN": 0.68, "r²SCAN+rVV10": 0.56, "RPBE": 0.94}, "top": {"HSE06": 2.37, "HISS": 2.51, "r²SCAN": 2.3, "r²SCAN+rVV10": 2.19, "RPBE": 2.51}, "end": {"HSE06": 0.12, "HISS": 0.08, "r²SCAN": 0.14, "r²SCAN+rVV10": 0.04, "RPBE": 0.47}}, "reaction_energy_between_the_separated_parts_eV": {"HSE06": -0.76, "HISS": -0.8, "r²SCAN": -0.97, "r²SCAN+rVV10": -1.02, "RPBE": -0.76}, "agreement_of_the_functionals": {"spread_of_the_barrier": "0.26 eV, or 15% of HSE06's barrier", "all_give_the_reaction_energy_one_sign": true}, "paths": {"HSE06": {"distance_along_it_angstrom": [0.0, 1.58, 3.23, 4.75, 6.52, 8.26, 10.16], "uncorrected_energy_eV": [0.0, 0.35, 0.75, 1.7, -0.34, -0.47, -0.56], "lengths_angstrom": {"Si110–H232": [1.49, 1.5, 1.51, 1.68, 2.65, 3.23, 4.49], "Si110–F233": [4.8, 4.14, 3.29, 2.07, 1.63, 1.62, 1.62], "H232–H234": [2.99, 1.85, 1.34, 1.04, 0.74, 0.74, 0.74], "F233–H234": [0.94, 0.93, 0.94, 1.12, 2.16, 2.56, 3.39]}}, "r²SCAN": {"distance_along_it_angstrom": [0.0, 1.61, 3.17, 4.66, 5.71, 6.84, 7.77], "uncorrected_energy_eV": [0.0, 0.34, 0.73, 1.62, -0.01, -0.46, -0.54], "lengths_angstrom": {"Si110–H232": [1.5, 1.5, 1.51, 1.68, 2.32, 2.71, 2.97], "Si110–F233": [4.8, 4.07, 3.28, 2.11, 1.65, 1.63, 1.62], "H232–H234": [2.97, 1.84, 1.34, 1.02, 0.75, 0.74, 0.74], "F233–H234": [0.95, 0.93, 0.95, 1.14, 1.9, 2.25, 2.44]}}}, "hydrogen's_vibrations_in_r²SCAN": {"moving_atoms_with_all_others_held": ["H232", "H234"], "harmonic_modes_per_cm": {"start": [594, 622, 628, 788, 2112, 3403], "top": ["821i", 451, 1059, 1093, 1684, 1789], "end": [107, 303, 347, 418, 489, 4432]}, "zero_point_energy_to_add_eV": {"barrier": {"H": -0.128, "D": -0.091}, "reverse_barrier": {"H": -0.001, "D": -0.001}, "reaction_energy": {"H": -0.127, "D": -0.09}}}, "rates": {"about": "Estimates as (kT/h) exp(−barrier/kT), with any zero-point term above, and with no entropy or tunnelling. They are for atoms that already lie as at that end, so the supply of a reactant isn't in them. A barrier under 0.15 eV has none, nor has a path with no top between its ends, or an end that is held or that lies over a dip. The isotope ratio is from the harmonic partition functions of the modes above. An error of 0.1 eV is a factor of 18 at 125 °C, and of 6 at 400 °C.", "forward at 125 °C": {"log10_per_second": {"HSE06": -7.0, "HISS": -8.6, "r²SCAN": -6.0, "r²SCAN+rVV10": -6.1, "RPBE": -5.3}, "spread_in_decades": 3.3, "rate_over_that_with_D_for_every_moving_H": 3.5}, "forward at 400 °C": {"log10_per_second": {"HSE06": 1.4, "HISS": 0.4, "r²SCAN": 2.0, "r²SCAN+rVV10": 1.9, "RPBE": 2.4}, "spread_in_decades": 2.0, "rate_over_that_with_D_for_every_moving_H": 2.4}, "reverse at 125 °C": {"log10_per_second": {"HSE06": -15.7, "HISS": -17.8, "r²SCAN": -14.4, "r²SCAN+rVV10": -14.3, "RPBE": -12.9}, "spread_in_decades": 4.9, "rate_over_that_with_D_for_every_moving_H": 2.1}, "reverse at 400 °C": {"log10_per_second": {"HSE06": -3.8, "HISS": -5.0, "r²SCAN": -3.0, "r²SCAN+rVV10": -2.9, "RPBE": -2.1}, "spread_in_decades": 2.9, "rate_over_that_with_D_for_every_moving_H": 2.1}}, "electrons_in_HSE06": {"gap of Si₀.₇₅Ge₀.₂₅, eV": 0.9, "start": {"iao_charges": {"H232": -0.07, "F233": -0.51, "H234": 0.45, "Si110": 0.02}}, "top": {"iao_charges": {"H232": -0.14, "F233": -0.52, "H234": 0.34, "Si110": 0.28}}, "end": {"iao_charges": {"H232": -0.01, "F233": -0.54, "H234": 0.01, "Si110": 0.57}}}, "ends_in_HSE06": {"start": [{"atom": "H232", "bonds_angstrom": {"Si110": 1.492}}, {"atom": "F233", "bonds_angstrom": {"H234": 0.941}}, {"atom": "H234", "bonds_angstrom": {"F233": 0.941}}, {"atom": "Si110", "bonds_angstrom": {"H232": 1.492, "Si120": 2.342, "Si111": 2.349, "Si99": 2.364}, "bond_angles_degrees": [107.2, 108.5, 109.5, 110.1, 110.3, 111.1]}], "end": [{"atom": "H232", "bonds_angstrom": {"H234": 0.742}}, {"atom": "F233", "bonds_angstrom": {"Si110": 1.617}}, {"atom": "H234", "bonds_angstrom": {"H232": 0.742}}, {"atom": "Si110", "bonds_angstrom": {"F233": 1.617, "Si120": 2.341, "Si111": 2.35, "Si99": 2.368}, "bond_angles_degrees": [107.0, 109.1, 109.2, 109.4, 109.8, 112.1]}]}, "near_atoms_in_HSE06_angstrom": {"start": {"H234": [-2.69, 0.96, 0.64], "H232": [-0.07, 0.07, -0.48], "F233": [-3.08, 0.24, 1.09], "Si110": [0.85, 0.08, -1.65], "O223": [-0.21, 0.01, 2.71], "O182": [-0.74, 2.43, 1.81], "O186": [-2.23, 2.21, -0.33], "O222": [-1.32, -2.18, 2.08], "O227": [-0.1, -3.39, -0.07], "Si111": [2.19, -1.86, -1.65], "O197": [-2.37, -2.14, -0.3], "Si120": [2.18, 2.01, -1.63], "Si157": [-1.34, 3.26, 0.57], "Si99": [-0.49, 0.06, -3.6], "Si156": [-1.2, -1.12, 3.29], "O170": [3.16, -1.92, -0.33], "O179": [3.1, 2.04, -0.26], "Si119": [-3.09, 2.09, -1.79], "O180": [3.34, -0.1, 3.17], "O191": [-2.55, -0.43, 3.86], "Si112": [-4.49, 0.22, -1.67], "O167": [-0.55, -1.88, 4.58], "Si155": [4.15, -2.79, 0.6], "O207": [3.38, -3.94, 1.43], "O161": [5.3, 0.66, -0.53], "Si132": [4.44, -1.28, 3.15], "O166": [5.02, 2.01, 1.63], "O183": [-4.2, 1.61, 3.62], "Si138": [-3.95, 0.18, 4.34], "O194": [3.76, -2.5, 3.92], "O171": [1.37, -5.45, 2.15], "O160": [-0.04, -4.37, 4.12]}, "top, those over 0.1 Å from the start": {"H234": [0.0, 0.0, 0.0], "H232": [1.03, 0.15, 0.05], "F233": [-0.88, -0.14, -0.68], "O227": [-0.18, -3.32, -0.13], "O197": [-2.57, -2.21, -0.18]}, "end, those over 0.1 Å from the start": {"H234": [1.48, -1.64, 2.05], "H232": [1.52, -2.38, 2.01], "F233": [-0.1, 0.08, -0.41], "O197": [-2.44, -2.06, -0.25]}}, "other_routes_in_r²SCAN": ["Its top lies 0.06 eV under the given one's."], "run_times": ["r²SCAN relaxation in our DFT code (231 atoms): 51 s on 16 vCPUs (AMD EPYC).", "r²SCAN single point with a search for lower states in our DFT code, 4 runs (231 to 233 atoms): 141 to 895 s each on 16 vCPUs (AMD EPYC, Intel Xeon).", "sketches of the reaction's routes from a model of springs: 4 s on 2 vCPUs (AMD EPYC).", "searches for saddles and their ends with a learned potential, and not DFT (233 atoms): 115 s on one shared H100.", "r²SCAN single point in our DFT code, 3 runs (233 atoms): 49 to 115 s each on 16 vCPUs (AMD EPYC, Intel Xeon, Intel Xeon 6975P-C).", "r²SCAN relaxation of a reaction's end in our DFT code, 4 runs (233 atoms): 153 to 269 s each on 16 vCPUs (AMD EPYC 9755, Intel Xeon).", "r²SCAN elastic band in our DFT code, 2 runs (233 atoms): 1,386 to 2,582 s each on 16 vCPUs (Intel Xeon, Intel Xeon 6975P-C).", "r²SCAN relaxation of a reaction's end in our DFT code (231 atoms): 10 s on one H100.", "r²SCAN single point with a search for lower states in our DFT code (231 atoms): 12 s on one H100.", "HSE06 relaxation in our DFT code (231 atoms): 279 s on 16 vCPUs (AMD EPYC).", "HSE06 single point with a search for lower states in our DFT code (231 atoms): 31 s on one H200.", "HSE06 relaxation of a reaction's end in our DFT code, 2 runs (233 atoms): 304 to 854 s each on 16 vCPUs (AMD EPYC, Intel Xeon).", "HSE06 elastic band in our DFT code (233 atoms): 2,335 s on 32 vCPUs (AMD EPYC).", "HSE06 single point with a search for lower states in our DFT code, 4 runs (231 to 233 atoms): 34 to 35 s each on one H100.", "HSE06 relaxation of a reaction's end in our DFT code (231 atoms): 15 s on one H100.", "HISS single point with a search for lower states in our DFT code, 4 runs (231 to 233 atoms): 49 to 50 s each on one H100.", "HISS single point with a search for lower states in our DFT code (231 atoms): 48 s on one H200.", "RPBE single point with a search for lower states in our DFT code, 4 runs (231 to 233 atoms): 88 to 116 s each on 16 vCPUs (AMD EPYC).", "RPBE single point with a search for lower states in our DFT code (231 atoms): 12 s on one H100.", "r²SCAN+rVV10 single point with a search for lower states in our DFT code, 4 runs (231 to 233 atoms): 125 to 577 s each on 16 vCPUs (AMD EPYC, Intel Xeon).", "r²SCAN+rVV10 single point with a search for lower states in our DFT code (231 atoms): 12 s on one H100.", "r²SCAN displacements of hydrogen in our DFT code, 3 runs (233 atoms): 293 to 609 s each on 16 vCPUs (AMD EPYC, Intel Xeon)."]}